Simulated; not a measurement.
{"formula": "ScInF6", "space_group": "R-3", "property": "band gap under pressure", "method": {"name": "r²SCAN, from cells of slightly less and more volume with the shape and atoms relaxed, at 0 K", "program": "dft", "known_error": "In our tests of r²SCAN on nine mostly stiff crystals without moments, the gap's dE/d ln V was on average 1.0 eV from the measured one and its dE/dP 7 meV per GPa, though a soft crystal's error per GPa can be many times that."}, "notes": ["The remaining notes are on the crystal's structure and ground state.", "The gap of a halide in r²SCAN is typically 25 to 35% too narrow, by our tests."], "caution": "Some of these results are doubtful; see the notes after them.", "values": {"gap_slope_with_pressure_meV_per_GPa": 49.3, "gap_slope_with_log_volume_eV": -0.43, "least_direct_gap_slope_with_log_volume_eV": -0.43, "hydrostatic_bulk_modulus_GPa": 8.6}, "structure": {"cell": {"a": 5.452, "c": 14.249}, "sites": [["Sc", "3a", 0, 0, 0], ["In", "3b", 0, 0, 0.5], ["F", "18f", 0.0052, 0.4027, 0.7487]], "relaxed_in": "r²SCAN", "starting_structure": "a calculated one, made by putting other elements into a structure from the Materials Project or the Crystallography Open Database and relaxing it with the learned potential PET-OMat"}, "ground_state": {"method": "r²SCAN", "program": "dft", "energy_above_hull_meV_per_atom": 1, "band_gap_eV": 6.91, "magnetic_order": "none"}, "notes_on_the_results": {"notes": ["With 2% less and more volume (steps of 0.02 in ln V), and the shape and atoms relaxed, the pressure changes by +0.18 and −0.17 GPa, which is a bulk modulus of 8.6 GPa. Each 1% of volume changes a by 0.56% and c by −0.11%.", "The r²SCAN gap changes by +8 meV when squeezed and by −9 meV when stretched, so dE/d ln V is −0.43 eV and dE/dP is 49.3 meV per GPa.", "The gap stays direct, so the least direct gap has nearly the same slope.", "Its elastic constants give a hydrostatic bulk modulus of 7.9 GPa instead, so the modulus and any slopes are rough.", "A slope of under 1 eV in the volume is within the method's error, so even its sign is unsure."]}, "run_times": {"this_property": ["r²SCAN relaxation in a fixed cell, 5 runs (8 atoms, 7×7×7 k-mesh): from 5 s (1 step) to 12 s (4 steps) on 16 vCPUs, summing to 39 s.", "r²SCAN single point with band energies, 3 runs (8 atoms, bands at 52 k-points): from 10 s (98 k-points) to 10 s (4×4×4 k-mesh) on 4 vCPUs (Intel Xeon), summing to 30 s.", "Together these used 12 vCPU-minutes."]}}